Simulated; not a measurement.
{"formula": "MgTa2O6", "space_group": "Pbcn", "property": "Seebeck coefficient against doping and temperature", "of": {"carriers": "holes"}, "method": {"name": "Boltzmann equation at a constant relaxation time, on r²SCAN's bands with spin–orbit coupling", "program": "The DFT code and BoltzTraP2 26.3.1", "known_error": "In our only tests with gaps over 1 eV in r²SCAN, on three oxides and TiCoSb, whose gaps reach 2.2 eV, it fell short of all 14 measured coefficients, typically by a third. Our checks add no k-points between the lines that a note describes, so a value can occasionally be off by several times what they show, above all where many bands cross near an edge, as in a supercell."}, "notes": ["Each mass is that of one parabolic band with as many holes and the same conductivity or Seebeck coefficient.", "The values without an axis are for grains of all orientations side by side.", "While one sign of carrier conducts, the coefficient depends on how the relaxation time changes with energy, and not on its length. The second set of values has scattering in proportion to the density of states, which in doped crystals missed measurements by more, nearly always falling short, and sometimes had the wrong sign.", "The highest power factor is sought among the dopings of 10¹⁷ to 10²¹ per cm³ that give the coefficient the carriers' own sign, and leave the Fermi level within 0.5 eV of the gap.", "Doping only moves the Fermi level in the static crystal's bands, which is crude at 10²¹ per cm³. Phonon drag and polarons are left out, and whether the crystal can be so doped or so heated isn't calculated.", "The remaining notes are on the crystal's structure and ground state.", "In a wide-gap oxide of Ti, V, Nb, Ta, Mo or W, the gap in r²SCAN is typically 0 to 15% below the measured edge of absorption, by our tests."], "structure": {"cell": {"a": 14.19, "b": 5.713, "c": 5.038}, "sites": [["Mg", "4c", 0, 0.1606, 0.25], ["Ta", "8d", 0.1598, 0.3215, 0.7424], ["O", "8d", 0.0793, 0.1155, 0.5902], ["O", "8d", 0.0962, 0.3952, 0.0712], ["O", "8d", 0.2442, 0.3745, 0.4176]], "relaxed_in": "r²SCAN", "starting_structure": "a guess, made by putting other elements into another crystal's structure, and relaxing or resizing it with learned potentials"}, "values": {"net_doping_per_cm3": [1e+18, 1e+19, 1e+20, 1e+21], "seebeck_coefficient_microvolt_per_K": {"300 K": [729, 531, 338, 175], "600 K": [834, 636, 438, 244], "900 K": [874, 676, 477, 280]}, "seebeck_coefficient_with_scattering_by_density_of_states_microvolt_per_K": {"300 K": [620, 422, 228, 64], "600 K": [749, 551, 354, 168], "900 K": [817, 619, 421, 230]}, "seebeck_coefficient_by_axis_microvolt_per_K": {"a": {"300 K": [null, null, null, null], "600 K": [null, null, null, null], "900 K": [null, null, null, null]}, "b": {"300 K": [691, 493, 300, 142], "600 K": [819, 621, 423, 235], "900 K": [879, 681, 483, 289]}, "c": {"300 K": [724, 526, 332, 166], "600 K": [824, 626, 428, 234], "900 K": [861, 662, 464, 266]}}, "conductivity_over_relaxation_time_1e18_per_ohm_m_s": {"300 K": [0.0057, 0.057, 0.55, null], "600 K": [null, null, null, null], "900 K": [null, null, null, null]}, "conductivity_over_relaxation_time_by_axis_1e18_per_ohm_m_s": {"a": {"300 K": [null, null, null, null], "600 K": [null, null, null, null], "900 K": [null, null, null, null]}, "b": {"300 K": [0.0066, 0.066, 0.62, 4.2], "600 K": [0.0031, 0.031, 0.3, 2.7], "900 K": [0.0022, 0.022, 0.22, 2.1]}, "c": {"300 K": [0.0081, 0.081, 0.78, 6.2], "600 K": [0.0045, 0.045, 0.44, 4.1], "900 K": [0.0032, 0.032, 0.32, 3.0]}}, "fermi_level_below_the_valence_band_top_eV": {"300 K": [-0.15, -0.09, -0.03, 0.04], "600 K": [-0.38, -0.26, -0.14, -0.02], "900 K": [-0.63, -0.45, -0.27, -0.09]}, "conductivity_mass_in_electron_masses": {"300 K": [4.9, 4.9, 5.1, null], "600 K": [null, null, null, null], "900 K": [null, null, null, null]}, "seebeck_mass_in_electron_masses": {"300 K": [6.2, 6.2, 6.4, 7.7], "600 K": [7.0, 7.0, 7.0, 7.0], "900 K": [6.3, 6.3, 6.3, 6.2]}, "highest_power_factor_over_relaxation_time_1e10_W_per_m_K2_s": {"300 K": null, "600 K": null, "900 K": null}, "doping_at_that_power_factor_per_cm3": {"300 K": null, "600 K": null, "900 K": null}, "seebeck_coefficient_at_that_power_factor_microvolt_per_K": {"300 K": null, "600 K": null, "900 K": null}, "gap_of_these_bands_eV": 4.65}, "ground_state": {"method": "r²SCAN", "program": "dft", "energy_above_hull_meV_per_atom": 0, "magnetic_order": "none"}, "notes_on_the_results": {"notes": ["The bands have a gap of 4.65 eV, against a gap of 4.68 eV without spin–orbit coupling.", "The sums count the calculated bands' states within 1.2 eV of the band edges, with BoltzTraP2's limit on the Fermi function's argument (fd._FD_XMAX) set to 60. For the second set, our script finds the mean squared velocity at each energy in bins of 0.005 meV, on up to eight randomly shifted k-meshes.", "BoltzTraP2 interpolated the bands from 279 k-points that symmetry leaves distinct, and misses further points near the edges by about 2 meV. The crystal's lattice planes lie up to 14.2 Å apart, so each k-point near a band edge was put on a line of 16 across the zone, at right angles to those planes. As a check, the sums were repeated with lines of half as many, and with a Fourier series that is smoother from one line to the next, each time with other random shifts. That changes the given tables of Seebeck coefficients and conductivities by 5% or less, with a coefficient's size taken as at least 86 μV/K and at most 500. Any that it changes by over 5%, or doesn't give, is null, as is an axis's coefficient wherever its conductivity is. So is any mass or power factor that rests on one, or itself changes by over 10%, or whose best doping isn't settled."]}, "run_times": {"this_property": ["r²SCAN+SOC single point with band energies, 2 runs (36 atoms, 24 k-points): 39 s (bands at 27 k-points) and 90 s (bands at 65 k-points) on 16 vCPUs (Intel Xeon).", "r²SCAN+SOC single point with band energies, 2 runs (36 atoms, 24 k-points): 2.3 min (bands at 115 k-points) and 8.1 min (bands at 114 k-points) on 16 vCPUs (Intel Xeon).", "BoltzTraP2, band interpolation and Boltzmann transport, 3 runs (36 atoms, 37 bands): from 42 s to 51 s (both of those: 279 irreducible k-points) on 4 vCPUs (AMD EPYC), summing to 2.3 min.", "Together these used 3.5 vCPU-hours."]}}